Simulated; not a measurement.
{"formula": "GaVO4", "space_group": "Cmcm", "property": "point defect", "of": {"defect": "interstitial V"}, "method": {"name": "r²SCAN supercell at one k-point, searched from several starting structures in PBEsol, corrected for its size, and set against HSE06's band edges", "program": "VASP 6.6.1, with our DFT code for the band edges and the permittivity, and pydefect 0.10.1 for the correction", "known_error": "This sort of defect wasn't checked systematically, but donors' levels deeper than 0.1 eV were 0.4 eV from measured ones on average, and anion vacancies' 0.6 eV; formation energies were 0.5 eV off for Schottky and Frenkel pairs, nearly all in halides, and a like calculation of neutral oxygen vacancies was 0.8 eV off."}, "notes": ["Charges from +5 to −1 were calculated, in a supercell of 96 atoms whose images lie 11.2 Å apart. There, at one mean-value k-point, away from Γ, VASP relaxed 38 defect structures with PBEsol, and then, with r²SCAN, the best at each charge that the defect held. A relaxation stops, often at its first step in the second functional, once it is predicted to gain under 4 meV more in the first or 8 meV in the second, and that gain is counted. One that runs out of steps may have up to 50 meV left. The size correction (after Kumagai and Oba) uses a static permittivity of 8.9 to 12.8 by axis.", "The remaining notes are on the crystal's structure and ground state.", "In our tests on thirteen oxides of pentavalent V, the gap in r²SCAN was from 13% narrower than the measured one to 30% wider, and more often wider."], "caution": "Some of these results are doubtful; see the notes after them.", "structure": {"cell": {"a": 5.576, "b": 8.194, "c": 6.017}, "sites": [["Ga", "4a", 0, 0, 0], ["V", "4c", 0, 0.3579, 0.25], ["O", "8f", 0, 0.238, 0.0297], ["O", "8g", 0.2338, 0.9794, 0.25]], "relaxed_in": "r²SCAN", "starting_structure": "a calculated one from the Alexandria database"}, "values": {"host_band_gap_eV": 4.76, "stable_charges": [5, 4, 2, 1, 0, -1], "transition_levels": [{"charges": "+5/+4", "above_valence_band_eV": 0.77, "below_conduction_band_eV": 3.99}, {"charges": "+4/+2", "above_valence_band_eV": 2.15, "below_conduction_band_eV": 2.61}, {"charges": "+2/+1", "above_valence_band_eV": 2.54, "below_conduction_band_eV": 2.22}, {"charges": "+1/0", "above_valence_band_eV": 4.31, "below_conduction_band_eV": 0.45}, {"charges": "0/-1", "above_valence_band_eV": 4.62, "below_conduction_band_eV": 0.14}], "formation_energy_with_fermi_level_at_valence_band_top_eV": {"+5": -8.34, "+4": -7.57, "+2": -3.27, "+1": -0.73, "0": 3.58, "-1": 8.2}, "formation_energy_with_fermi_level_in_mid_gap_eV": 1.49, "growth_for_these_energies": {"favours_the_defect": "most", "chemical_potentials_from_elements_at_0_K_eV": {"V": -4.53}, "in_equilibrium_with": ["solid Ga₂O₃ from the Materials Project", "solid V₆O₁₃ from the Materials Project"]}, "opposite_growth": {"chemical_potentials_from_elements_at_0_K_eV": {"V": -6.02}, "in_equilibrium_with": ["O₂ gas at 1000 K and 1 bar", "solid Ga₂O₃ from the Materials Project"], "adds_to_formation_energy_eV": 1.49}, "unpaired_electrons": {"+5": 0, "+4": 1, "+2": 1, "+1": 4, "0": 5, "-1": 4}, "capture_of_a_carrier": {"charge_before": 5, "captures": "electron", "zero_phonon_line_eV": 4.0, "relaxation_energy_eV": 0.58, "mean_phonon_energy_meV": 78, "huang_rhys_factor": 7.5, "classical_barrier_to_nonradiative_capture_eV": 4.97, "emission_peak_if_radiative_eV": 3.41, "emission_width_at_300_K_eV": 0.53}}, "ground_state": {"method": "r²SCAN", "program": "our DFT code", "energy_above_hull_meV_per_atom": 0, "magnetic_order": "none"}, "notes_on_the_results": {"notes": ["Aligned by the mean electrostatic potential, HSE06's valence-band top lies 0.72 eV below r²SCAN's, and its conduction-band bottom 0.52 eV above r²SCAN's, whose gap is 3.52 eV with the supercell's settings. Unless it is said below, a deep level stays put while those edges move, so its depth changes by that edge's shift.", "The level (+4/+2) takes more than one electron at once (negative U), and there the charge +3 lies 1.17 eV higher. At a charge of 0 the electron has a wide orbital made of the band's own states, so that electron's energy is counted from the conduction-band bottom, and moves with it from r²SCAN to HSE06.", "At a charge of +2, with one unpaired electron and 86% of the atoms' spin on two V, it has 5 O at 1.78 to 2.08 Å, and one V atom has moved 1.5 Å away from it. At a charge of +4, with one unpaired electron and 85% of the atoms' spin on two V, it has 5 O at 1.70 to 1.97 Å, and one V atom has moved 1.5 Å away from it. At a charge of +1, with four unpaired electrons and 77% of the atoms' spin on two V, it has 6 O at 1.87 to 2.17 Å, and one V atom has moved 1.7 Å away from it. At a charge of +5, it has 5 O at 1.69 to 1.88 Å, and one V atom has moved 1.6 Å away from it. At a charge of 0, with five unpaired electrons and 60% of the atoms' spin on two V, it has 6 O at 1.87 to 2.16 Å, and one V atom has moved 1.7 Å away from it.", "From its element at 0 K, whatever else that would form, it costs 4.53 eV less.", "At a charge of +5 the defect can capture an electron from the conduction-band bottom, which frees 4.00 eV. The atoms then move, by 1.6 amu^½ Å in mass-weighted distance, and give 0.58 eV to phonons, so the emission peaks at 3.41 eV. Of that relaxation, 0.14 eV is the correction for the cell's size, mostly for the ions' polarisation beyond it. The motion and its forces are only those within the cell. By the forces that set off that motion, the phonons' mean energy is 78 meV, and so the Huang–Rhys factor is 7.5. That makes the band 0.50 eV wide at half its height in the cold, and 0.53 eV at 300 K. The two states' parabolas cross 5.0 eV up, which is the classical barrier to capture without light. Any error in HSE06's gap passes into these energies. Stiff modes rule the phonons' mean energy, so the Huang–Rhys factor is a lower bound. This isn't the light of a transition within V's own d or f shells, which wasn't calculated. The electron is taken from its band's edge, though by this method it first traps itself in this crystal, by 0.61 eV, which would lower the zero-phonon line by as much. In our tests in GaN, this method's emission peaks were 0.15 to 0.9 eV too low.", "Where V has a partly filled d or f shell, its levels are less sure, since r²SCAN misplaces such a shell. At a charge of +5 the correction for the cell's size is 4.1 eV. It takes the charge as a point, and hasn't been tested here at so high a charge, so what rests on that state is less sure than usual.", "With the Fermi level at the valence-band top, the formation energy is −4.25 eV at a charge of +3. By these runs that charge is never stable.", "O₂ is taken as no richer than at 1000 K and 1 bar, and all else is at 0 K. With the Fermi level less than 1.89 eV above the valence-band top its energy is below zero, so it would form until it had pushed the Fermi level back.", "The size correction reaches 4.1 eV, so the energy at a charge of +5 and +4 is less sure. By this method, the last electron at a charge of −1 is bound hardly more deeply, if at all, than one that traps itself in the perfect crystal, which gains 0.61 eV with its self-interaction avoided. So it may belong or pass to the host, and that charge may not be stable. Its structure at a charge of −1 isn't described here, and may differ by bonds that are broken or made. Only its likeliest places were calculated, so a lower one may have been missed. Only the nearest neighbours are listed, so longer bonds may be left out. In such a compound of V, HSE06's gap may be too wide as well as too narrow, and the levels' depths err with it. The edges' error also passes into the formation energies of charged states, and of those with a shallow or localised carrier."]}, "run_times": {"this_property": ["Our DFT code, r²SCAN single point (12 atoms, 60 k-points): 12 s on 4 vCPUs (Intel Xeon).", "Our DFT code, HSE06 single point with band energies (12 atoms, 45 k-points, bands at 3 k-points): 28 s on 16 vCPUs (AMD EPYC).", "Our DFT code, r²SCAN single point with band energies (12 atoms, 180 k-points, bands at 4 k-points): 15 s on 4 vCPUs (Intel Xeon).", "Our DFT code, r²SCAN DFPT Γ-point phonons, permittivity and Born charges with their ground state (12 atoms, 60 k-points, further k-points of its own for the field's response): 12 s on 16 vCPUs (AMD EPYC).", "pydefect, finite-size charge corrections, 45 runs: 2 to 4 s each on 4 vCPUs, summing to 2.3 min.", "Its runs, timed or not, include those on the perfect crystal, and any on an element, but not those behind its hull of competing phases."]}}